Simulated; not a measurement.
{"formula": "Ti2Pt2GaBi", "space_group": "I-42d", "property": "band gap", "method": {"name": "HSE06, without phonons or spin–orbit coupling, but for the values that name the coupling", "program": "dft", "known_error": "In our tests on nine compounds of Pd, Pt or Ir without moments, none an oxide, fluoride or chloride, HSE06 missed the measured gap by 0.3 eV on average, either way."}, "notes": ["The change that spin–orbit coupling makes to the gap is from HSE06 made self-consistent with it."], "values": {"band_gap_eV": 1.21, "gap_type": "direct", "valence_top_at": "Γ", "conduction_bottom_at": "Γ", "least_direct_gap_eV": 1.21, "band_gap_with_spin_orbit_eV": 1.14, "least_direct_gap_with_spin_orbit_eV": 1.14}, "structure": {"cell": {"a": 6.167, "c": 12.265}, "sites": [["Ti", "8c", 0, 0, 0.2428], ["Pt", "8d", 0.2298, 0.25, 0.125], ["Ga", "4a", 0, 0, 0], ["Bi", "4b", 0, 0, 0.5]], "relaxed_in": "r²SCAN", "starting_structure": "a calculated one from the Open Quantum Materials Database"}, "ground_state": {"method": "r²SCAN", "program": "dft", "energy_above_hull_meV_per_atom": 0, "band_gap_eV": 0.9, "band_gap_with_spin_orbit_eV": 0.8, "magnetic_order": "none"}, "notes_on_the_results": {"notes": ["The coupling changes the ground state's gap, and its direct gaps on average, by so little that the bands are taken not to be inverted by it."]}, "run_times": {"this_property": ["HSE06 single point with band energies (12 atoms, 75 k-points, bands at 4 k-points): 53 s on 16 vCPUs (AMD EPYC).", "HSE06+SOC single point (12 atoms, 75 k-points): 4.7 min on 16 vCPUs (AMD EPYC).", "Together these used 89 vCPU-minutes."]}}